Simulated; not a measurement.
{"formula": "Sr3Fe2GeO9", "space_group": "P-3m1", "property": "magnetic moments under pressure", "method": {"name": "r²SCAN+U (U = 2.5 eV on Fe), from cells of slightly less and more volume with the shape and atoms relaxed, at 0 K", "program": "dft", "known_error": "In our tests of r²SCAN on three strongly magnetic metals, the net moment's fall with pressure was within 12% of the measured one in two of them, but three times too small in YFe₂, and in 29 crystals whose d ln m/d ln V was 1 or more, another meta-GGA found no magnetic order in half, and typically differed by a factor of two in the rest."}, "notes": ["The remaining notes are on the crystal's structure and ground state.", "r²SCAN+U can choose the wrong magnetic order, or give one to a crystal that really has none."], "caution": "Some of these results are doubtful; see the notes after them.", "values": {"log_moment_slope_with_log_volume": null, "hydrostatic_bulk_modulus_GPa": 162}, "structure": {"cell": {"a": 5.436, "c": 6.646}, "sites": [["Sr", "1a", 0, 0, 0], ["Sr", "2d", "1/3", "2/3", 0.3337], ["Fe", "2d", "1/3", "2/3", 0.8305], ["Ge", "1b", 0, 0, 0.5], ["O", "3e", 0.5, 0, 0], ["O", "6i", 0.1643, 0.8357, 0.6641]], "relaxed_in": "r²SCAN+U (U = 2.5 eV on Fe)", "starting_structure": "a calculated one from the Alexandria database"}, "ground_state": {"method": "r²SCAN+U", "program": "dft", "energy_above_hull_meV_per_atom": 34, "magnetic_order": "ferromagnetic"}, "notes_on_the_results": {"notes": ["With 2% less and more volume (steps of 0.02 in ln V), and the shape and atoms relaxed, in the same magnetic order, the pressure changes by +3.27 and −3.20 GPa, which is a bulk modulus of 162 GPa. Each 1% of volume changes a by 0.33% and c by 0.34%.", "The integral of the spin density's size, which is 0.60 μB per atom, changes by −1.69% when squeezed and by +0.72% when stretched. Those make no single slope, as where the spin state changes. The squeezed side alone gives a d ln m/d ln V of 0.84 and the stretched side 0.36, and neither counts as a result.", "The remaining notes are on the crystal's structure and ground state.", "The crystal comes out as a metal with its U, which suits insulators: a U favours moments, and an order of charges or orbitals that would open a gap can be missed."]}, "run_times": {"this_property": ["r²SCAN+U relaxation in a fixed cell, 5 runs (15 atoms, 486 k-points, spin-polarised): from 21 s (1 step) to 35 s (5 steps) on 16 vCPUs (AMD EPYC), summing to 2.4 min."]}}